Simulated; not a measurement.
{"formula": "ScTiAl6", "space_group": "P4/mmm", "property": "plasma frequency and Fermi velocity", "method": {"name": "r²SCAN", "program": "The DFT code and BoltzTraP2 26.3.1", "known_error": "In our tests on 28 metals, its plasma frequencies missed the measured ones by 13% in the median and were mostly too high, most of all in the magnets Fe and FeSn, at 1.7 and 2.6 times the measured."}, "notes": ["BoltzTraP2 interpolated the bands from 369 irreducible k-points. The sums over the Fermi surface are at 300 K, without spin–orbit coupling. The plasma frequency is Drude's, unscreened. All electrons are taken to have one mean free path λ, which isn't calculated. Correlations that make electrons heavier are left out."], "values": {"plasma_frequency_eV": 5.06, "rms_fermi_velocity_1e5_m_per_s": 6.79, "resistivity_times_mean_free_path_1e-16_ohm_m2": 15.0, "lowest_plasma_frequency_eV": 5.04, "highest_plasma_frequency_eV": 5.08, "resistivity_times_mean_free_path_along_best_axis_1e-16_ohm_m2": 14.6, "resistivity_times_mean_free_path_along_worst_axis_1e-16_ohm_m2": 15.8}, "structure": {"cell": {"a": 4.022, "c": 8.037}, "sites": [["Sc", "1a", 0, 0, 0], ["Ti", "1b", 0, 0, 0.5], ["Al", "1c", 0.5, 0.5, 0], ["Al", "1d", 0.5, 0.5, 0.5], ["Al", "4i", 0, 0.5, 0.2565]], "relaxed_in": "r²SCAN", "starting_structure": "a calculated one from the Alexandria database"}, "ground_state": {"method": "r²SCAN", "program": "dft", "energy_above_hull_meV_per_atom": 16, "magnetic_order": "none"}, "notes_on_the_results": {"notes": ["The plasma frequency is 5.04 eV in the ab plane and 5.08 along c, with a root mean square of 5.06. On their own k-mesh, these sums have 0.34 states per eV and atom at the Fermi level.", "The resistivity times λ is 14.6 × 10⁻¹⁶ Ω m² in the ab plane and 15.8 along c, with a harmonic mean of 15.0."]}, "run_times": {"this_property": ["r²SCAN single point with band energies, 2 runs (8 atoms, 384 k-points): 9 s (bands at 65 k-points) and 9 s (bands at 160 k-points) on 4 vCPUs (AMD EPYC).", "r²SCAN single point with band energies, 3 runs (8 atoms, 384 k-points): from 6 s to 7 s (both of those: bands at 320 k-points) on 16 vCPUs (AMD EPYC), summing to 19 s.", "BoltzTraP2, band interpolation and Boltzmann transport, 3 runs (8 atoms, 6 bands): from 10 s (65 irreducible k-points) to 12 s (369 irreducible k-points) on 4 vCPUs (Intel Xeon), summing to 32 s.", "Together these used 8.4 vCPU-minutes."]}}